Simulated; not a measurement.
{"formula": "ZnAlON", "space_group": "Pca2_1", "property": "second-order optical susceptibility", "method": {"name": "r²SCAN perturbation theory to third order, for the electrons at low frequency with the ions held", "program": "The DFT code, with our own scripts for the figures over directions", "known_error": "In our tests on 17 crystals with gaps over 1.5 eV in r²SCAN, a main entry was typically 15% from the one measured with infrared light and at worst 3 times it, in NaNO₂, and small entries were far rougher."}, "notes": ["The response has local fields but no excitons, and keeps r²SCAN's own gap, which is about 2.7 eV on its k-mesh, though a mesh can miss the band edges.", "d is half of χ⁽²⁾, in Voigt's notation with x, y and z along a, b and c. Symmetry, and Kleinman's at low frequency, gives the entries that aren't listed, and all change sign in the inverted crystal.", "A powder's d is Kurtz and Perry's root mean square over orientations, which ignores phase matching. The largest d is a size, without its sign.", "r²SCAN can make the gap of an oxide of Zn far too narrow and the electrons' response too large, as in our tests it made ZnO's d₃₃ three times what Zu et al. (arXiv:2304.14532) measured.", "The remaining notes are on the crystal's structure and ground state.", "The gap in r²SCAN is typically 20 to 30% too narrow, by our tests."], "values": {"powder_d_pm_per_V": 1.99, "largest_d_with_pump_and_harmonic_polarised_alike_pm_per_V": 4.53, "light_polarised_for_that_d": "along c", "d_pm_per_V": {"d33": -4.53, "d31": -0.42, "d32": 0.13}, "refractive_indices_for_light_polarised": {"along a": 2.02, "along b": 2.02, "along c": 2.039}, "miller_ratio_pm_per_V": 0.066}, "structure": {"cell": {"a": 5.477, "b": 6.311, "c": 5.097}, "sites": [["Zn", "4a", 0.0759, 0.1397, 0], ["Al", "4a", 0.0864, 0.6173, 0.0008], ["O", "4a", 0.0664, 0.1388, 0.4019], ["N", "4a", 0.0964, 0.6099, 0.3679]], "relaxed_in": "r²SCAN", "starting_structure": "a calculated one from the Open Quantum Materials Database"}, "ground_state": {"method": "r²SCAN", "program": "dft", "energy_above_hull_meV_per_atom": 9, "magnetic_order": "none"}, "notes_on_the_results": {"notes": ["Miller's ratio is the powder's d over the cube of the mean linear susceptibility. The run bounds its own numerical error at 0.01 pm/V in an entry of d.", "The remaining notes are on the crystal's structure and ground state.", "The crystal lies 9 meV per atom above another structure of this formula, one from OQMD in space group Pmc2_1."]}, "run_times": {"this_property": ["r²SCAN DFPT Raman tensors and χ⁽²⁾ with their ground state (16 atoms, 100 k-points, further k-points of its own for the field's response): 54 s on 16 vCPUs (AMD EPYC)."]}}